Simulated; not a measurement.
{"formula": "CoNi", "space_group": "C2/m", "property": "optical response and colour of a metal", "method": {"name": "r²SCAN", "program": "dft", "known_error": "In our tests on 21 metals, its reflectance near 633 nm missed the measured one by 4 percentage points in the median, but by 19 to 28 in copper, TiN and AuAl₂, and in an earlier test by 38 in VN."}, "notes": ["The spectrum is that of independent particles, without local fields or spin–orbit coupling. The free electrons' damping isn't calculated, but taken as 0.1 eV. The transitions between bands are smeared by 0.1 eV, and their lifetimes, which would smooth peaks and dips, are left out.", "A reflectance is a flat surface's at normal incidence, and the colour is that of its mirror reflection in daylight. They and ε are means over polarisations. The film is free-standing and has that mean ε, and the sunlight is AM1.5G. The sphere is far smaller than the wavelength, and a value for a range is a mean over photon energy.", "These are the figures of the magnetic order that is given, and can change much with that order. The plasma energy and colour can be far off if the moments are false.", "The lowest plasmon is taken as the first energy at which ε₁ rises through zero with an ε₂ under 2, or under 5 if that zero is sharp.", "The remaining notes are on the crystal's structure and ground state.", "r²SCAN puts the magnetic metals Cr, Fe and Co too low in energy beside many of their compounds, so one that has been made can seem unstable, most of all where that element is among its competing phases.", "r²SCAN can give a metal moments that are too large, or that the real one lacks, and can choose the wrong order."], "values": {"unscreened_plasma_energy_of_free_electrons_eV": 6.91, "least_unscreened_plasma_energy_over_polarisations_eV": 6.61, "polarisation_of_plasmon_and_onset": "none, as they are those of the mean ε", "lowest_plasmon_eV": null, "interband_onset_eV": null, "reflectance_percent": {"450 nm": 67, "550 nm": 69, "633 nm": 69, "650 nm": 69}, "permittivity_at_633_nm": {"ε1": -14, "ε2": 31}, "interband_ε2": {"0.5 eV": 40, "0.75 eV": 34, "1 eV": 35, "1.25 eV": 36, "1.5 eV": 34, "2 eV": 29, "3 eV": 14, "5 eV": 4.0}, "plasmonic_quality_−ε1/ε2_at_633_nm": 0.46, "colour_CIELAB": {"L*": 86, "a*": 0, "b*": 1, "C*": 1}, "sunlight_absorbed_by_an_opaque_piece_percent": 29, "daylight_through_a_10_nm_film_percent": 15, "width_of_hyperbolic_range_eV": 0.0, "absorption_of_a_small_sphere_in_water_um2_per_um3": {"400 to 700 nm": 11, "700 to 1350 nm": 3.6}, "mean_interband_ε2_from_800_to_2500_nm": 35}, "structure": {"cell": {"a": 9.107, "b": 2.441, "c": 4.335, "beta": 118.25}, "sites": [["Co", "4i", 0.1239, 0, 0.2855], ["Ni", "4i", 0.3758, 0, 0.2137]], "relaxed_in": "r²SCAN", "starting_structure": "a calculated one from the Alexandria database"}, "ground_state": {"method": "r²SCAN", "program": "dft", "energy_above_hull_meV_per_atom": 34, "magnetic_order": "ferromagnetic"}, "notes_on_the_results": {"notes": ["The free electrons' plasma energy is 6.91 eV (7.3 along b, 6.8 nearly perpendicular to the bc plane and 6.6 at 7° from c). The mean ε₁ first rises through zero at 6.23 eV, but with an ε₂ of 4.0 that is too damped to count as a plasmon. With such a loss a zero counts only if its width is under a fifth of its energy, and this one's width is 1.72 eV. The mean ε has no plasmon up to 24 eV.", "Up to 8 eV, the mean ε₂ of the transitions between bands has a local peak of 6.8 at 6.7 eV. It is already over 1 at 0.3 eV, the lowest energy that is looked at, so no onset is given.", "At 633 nm, depending on the polarisation, the reflectance runs from 67 to 72%, a contrast of 5 points.", "The absorption of a small sphere of it in water has no strong, clear peak between 0.5 and 5 eV, but rises to 131 μm² per μm³ by 5 eV. The sphere's plasmon needs ε₁ near −3.5 and a small ε₂.", "From 6.16 eV to 6.27 eV, ε₁ is negative for one polarisation and positive for another, and that is the widest of several such stretches. But to count as hyperbolic it has to be larger in size than ε₂ in both, and no such range is 0.05 eV wide. Within that stretch it comes nearest at 6.22 eV, where ε is −0.28 + 3.7i at 12° from c and 0.33 + 4.1i at 40° from a.", "The remaining notes are on the crystal's structure and ground state.", "The crystal lies 34 meV per atom above another structure of this formula, one from our own calculations in space group Pmma."]}, "run_times": {"this_property": ["r²SCAN single point with independent-particle optics (4 atoms, 5,184 k-points, 2,592-point k-mesh for the optics, 74 bands, k·p interpolation between the k-points, spin-polarised): 2.2 min on 16 vCPUs (AMD EPYC)."]}}